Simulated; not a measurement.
{"material": "amorphous Hf₃₃Al₂₅La₂₃Ti₁₉ oxide", "nominal_atomic_percent": {"Al": 9.06, "Hf": 11.96, "La": 8.33, "O": 63.77, "Ti": 6.88}, "how_its_cells_were_made": "The learned potential PET-MAD-S 1.6 cooled 6 melts of about 101 atoms (starting temperature 4100 to 4500 K) at 91 to 98 K/ps, with its pressure corrected to DFT's, to 45% of their starting temperature, and then to 300 K in a few ps. VASP, in r²SCAN+rVV10 without spin, then relaxed each glass's atoms and volume at 0 K. Springs kept the hot anions from pairing. So fast a quench leaves more disorder than a real glass has, and the composition may really crystallise or unmix.", "cell": "Number 5 of 6. One cell's values scatter about the glass's.", "atoms_in_the_cell": {"Al": 10, "Hf": 12, "La": 8, "O": 65, "Ti": 7}, "structure": {"method": "A learned potential's quench, last relaxed in r²SCAN+rVV10 by our DFT code.", "cubic_cell_side_angstrom": 11.024, "positions_angstrom": {"Al": [[0.49, 2.36, 3.05], [3.4, 8.86, 8.69], [4.84, 0.33, 7.64], [8.23, 11.02, 9.7], [8.57, 7.43, 9.56], [7.19, 0.19, 5.83], [5.53, 1.61, 10.02], [4.11, 5.67, 0.67], [4.69, 1.88, 5.13], [10.47, 1.56, 8.24]], "Hf": [[2.68, 5.86, 8.21], [2.27, 1.48, 8.03], [6.35, 10.28, 3.12], [5.63, 6.65, 3.38], [9.35, 9.22, 0.87], [3.67, 1.04, 1.88], [9.71, 0.44, 4.36], [9.79, 5.09, 8.1], [9.34, 8.9, 6.74], [7.77, 2.46, 7.67], [3.08, 3.8, 3.34], [6.27, 3.07, 1.8]], "La": [[2.92, 9.0, 1.57], [0.96, 6.35, 2.88], [5.96, 7.95, 6.73], [1.87, 10.17, 5.04], [8.36, 4.11, 4.81], [6.07, 8.94, 10.82], [6.13, 5.13, 9.26], [8.59, 5.42, 1.17]], "O": [[1.75, 7.67, 9.05], [8.48, 9.32, 9.83], [9.66, 3.08, 8.47], [7.58, 9.75, 6.88], [8.9, 0.78, 8.32], [4.97, 10.43, 1.6], [0.71, 1.39, 9.51], [9.24, 0.5, 0.04], [3.61, 0.89, 6.44], [10.57, 4.38, 6.28], [4.15, 1.29, 8.98], [0.64, 0.94, 4.12], [10.42, 7.75, 10.32], [10.13, 8.1, 2.38], [2.14, 3.46, 7.73], [10.62, 9.68, 8.12], [10.89, 5.42, 0.87], [4.53, 5.02, 7.45], [8.09, 3.07, 0.91], [3.84, 8.84, 10.38], [5.7, 4.76, 0.59], [10.48, 9.83, 5.36], [4.08, 5.46, 4.12], [7.19, 1.27, 2.43], [7.92, 4.43, 7.19], [9.69, 10.91, 2.42], [7.96, 10.35, 4.41], [3.7, 5.64, 9.97], [4.94, 2.08, 0.56], [7.53, 9.6, 1.67], [9.38, 7.18, 7.9], [8.44, 1.57, 5.76], [4.84, 9.68, 7.93], [2.96, 4.93, 1.74], [0.6, 1.34, 6.92], [2.28, 0.37, 0.58], [9.68, 5.75, 3.58], [0.28, 9.93, 0.06], [4.7, 7.11, 1.59], [3.17, 10.87, 3.37], [4.68, 2.43, 3.21], [2.17, 10.21, 8.48], [5.58, 8.53, 4.04], [3.41, 3.25, 5.33], [9.64, 2.42, 3.39], [6.55, 0.2, 10.05], [8.11, 7.49, 0.31], [6.19, 5.96, 5.35], [6.56, 2.81, 9.23], [5.71, 0.43, 4.79], [1.87, 8.31, 3.6], [0.65, 5.39, 8.97], [1.94, 5.62, 6.23], [6.36, 1.0, 7.22], [2.18, 2.31, 2.37], [8.63, 5.51, 9.72], [8.59, 7.57, 5.42], [1.78, 7.16, 0.79], [6.79, 4.53, 3.06], [5.95, 3.14, 5.65], [6.77, 7.37, 8.91], [7.5, 7.02, 2.79], [3.7, 7.49, 7.55], [10.91, 2.04, 1.32], [1.11, 3.89, 4.01]], "Ti": [[0.73, 9.19, 9.33], [0.56, 0.76, 0.21], [1.33, 4.01, 6.06], [8.97, 7.43, 3.67], [8.93, 1.52, 1.64], [0.63, 6.42, 10.62], [4.9, 4.66, 5.73]]}}, "density": {"method": "The volume that VASP's r²SCAN+rVV10 gave after the learned potential's quench.", "known_error": "It was 4% from the measured density (root mean square) in 45 oxide glasses and dense films.", "g_per_cm3": 6.07}, "thermal_conductivity": {"method": "Calculated by the harmonic theory of Allen and Feldman, in r²SCAN+rVV10 without spin, by our plane-wave PAW DFT code. That relaxed the cell's atoms again at its volume, to 0.003 eV/Å, and found its force constants by perturbation theory, at 500 eV and Γ. They were interpolated to 4×4×4 wavevectors, with the long-ranged forces of the Born charges. A mode's diffusivity sums its couplings to the others by the heat flux, and we gave that sum's delta function a Gaussian's standard deviation of 1.1 meV, which is four spacings of the lower half of the modes. The modes have Bose–Einstein statistics, and the structure is frozen at every temperature. Anharmonicity, the long free paths of sound waves, any electrons' heat and a film's interfaces are left out.", "known_error": "It usually reads low, and it failed its check on films. For about 55 bulk oxide glasses at room temperature, it gave a median 0.8 of the measured value, and 0.65 to 1.1 for eight in ten. About a quarter of those were measured as diffusivities, which we multiplied by our own heat capacities. For 19 oxide and nitride films the median was 0.8 too, but that range was 0.5 to 1.6, and it predicted the changes between one laboratory's films no better than assuming none. In–Zn and In–Ga–Zn oxides read 0.45 to 0.75, and no oxide of Hf or Zr could be checked. Other temperatures are nearly unchecked, and the cold values can be much lower still, as Si₃N₄'s was at 100 K.", "at_300_k_w_per_m_k": 0.749, "along_x_y_and_z_at_300_k_w_per_m_k": [0.806, 0.722, 0.719], "by_temperature_w_per_m_k": {"100 K": 0.353, "150 K": 0.496, "200 K": 0.607, "250 K": 0.689, "300 K": 0.749, "400 K": 0.826, "500 K": 0.869, "600 K": 0.895}}, "dielectric_response": {"method": "Perturbation theory in r²SCAN+rVV10 by our DFT code, on a shifted 2×2×2 mesh, with the ions' part from the harmonic modes at Γ. One soft mode can dominate that part in a cell.", "known_error": "These weren't themselves checked against measurements. In 356 oxide cells both constants were a median 2% above those of a method in VASP, whose static constant erred by about 25% against measured oxides. That one was 1.6 to 1.8 times too high for five of nine films with much La or Zr, and only 0.4 to 0.6 of the four highest measured constants, those of Nb₂O₅, SrTa₂O₆, LaLuO₃ and a bismuth borate.", "electronic_dielectric_constant": 3.95, "static_dielectric_constant": 16.9, "mean_born_charges_e": {"Al": 2.94, "Hf": 4.95, "La": 4.12, "O": -2.33, "Ti": 4.24}}, "run_times": ["r²SCAN+rVV10 relaxation, perturbation theory with a field and Allen–Feldman sums in our DFT code (102 atoms): 661 s on 16 vCPUs (AMD EPYC)."]}